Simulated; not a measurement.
{"formula": "NbF5", "space_group": "C2/m", "property": "relaxed structure and ground state", "method": {"name": "r²SCAN", "program": "ABINIT 10.8.3", "in_general": "The crystal is relaxed with density functional theory in ABINIT, a plane-wave PAW code, using r²SCAN, a meta-GGA functional, with spin. DFT starts from a learned potential's guess (PET-MAD or PET-OMat) where that lies near the starting structure, and from the starting structure too where the guess goes far. A few collinear magnetic orders are tried wherever a moment survives, and the relaxation keeps the starting symmetry unless such an order lowers it. All this is at 0 K, for perfectly ordered crystals, without zero-point energy, spin–orbit coupling, a Hubbard U or long-range dispersion forces. ABINIT's PAW files are the JTH set, which was made with PBE.", "caveats": ["With this program's PAW files, the formation energies of some oxides, nitrides and fluorides lay 0.04 to 0.07 eV per atom from another program's in tests."]}, "values": {"volume_Å3_per_atom": 14.26, "density_g_per_cm3": 3.65, "formation_energy_eV_per_atom": -3.333, "band_gap_eV": 5.51, "least_direct_gap_eV": 5.53, "magnetic_order": "none"}, "structure": {"cell": {"a": 9.567, "b": 14.411, "c": 5.011, "beta": 97.88}, "sites": [["Nb", "4g", 0, 0.2034, 0], ["Nb", "4i", 0.2591, 0, 0.7452], ["F", "4i", 0.129, 0, 0.4349], ["F", "4i", 0.34, 0, 0.107], ["F", "8j", 0.1104, 0.1846, 0.3314], ["F", "8j", 0.1193, 0.2874, 0.8735], ["F", "8j", 0.1215, 0.0959, 0.8786], ["F", "8j", 0.1325, 0.4038, 0.3501]], "relaxed_in": "r²SCAN", "starting_structure": "a calculated one from the Materials Project", "before_relaxation": {"space_group": "C2/m", "cell": {"a": 9.51, "b": 14.378, "c": 4.941, "beta": 98.57}, "sites": [["Nb", "4g", 0, 0.2051, 0], ["Nb", "4i", 0.2626, 0, 0.7419], ["F", "4i", 0.1276, 0, 0.4227], ["F", "4i", 0.3468, 0, 0.1153], ["F", "8j", 0.1129, 0.1861, 0.3434], ["F", "8j", 0.122, 0.2904, 0.873], ["F", "8j", 0.1235, 0.0963, 0.8799], ["F", "8j", 0.1273, 0.4021, 0.3538]]}}, "notes_on_the_results": {"notes": ["Relaxed NbF₅: space group C2/m, 24 atoms in the primitive cell, 14.26 Å³ per atom, 3.65 g/cm³", "Neighbours: Nb1 and Nb2 have 6 F at 1.83 to 2.08 Å [NbF₆ octahedron, uneven bonds, angles 83 to 98°]. F1, F2, F3, F4 and F6 have 1 Nb at 1.83 to 1.87 Å. F5 has 2 Nb at 2.08 Å (173° apart).", "The strongest bonds, judged by their lengths, form separate Nb₄F₂₀ groups, and the shortest contact between those is F–F at 2.64 Å.", "Formation energy: −3.333 eV per atom, from bcc Nb (space group Im-3m) and F₂ molecules.", "Magnetism: no moments survive from a start with parallel spins.", "Band gap (r²SCAN): 5.51 eV, indirect, from Γ to the zone-boundary point k = (0, 1, 0). The least direct gap is 5.53 eV, at a point near k = (0.2, 1, 0.3). Here k is in the reciprocal axes of the conventional cell."]}, "run_times": {"this_calculation": ["ABINIT, r²SCAN single point (24 atoms, 16 k-points, spin-polarised, light settings): 8.4 min on 16 vCPUs (AMD EPYC).", "The learned potential PET-OMat, finite-difference Hessian to precondition DFT's relaxation, 2 runs (24 atoms): 12 to 13 s each on 4 vCPUs (AMD EPYC).", "ABINIT, r²SCAN relaxation, 2 runs (24 atoms): 30 min (16 k-points, 6 steps) and 39 min (60 k-points, 3 steps) on 16 vCPUs (AMD EPYC).", "ABINIT, r²SCAN single point with band energies (24 atoms, 36 k-points, bands at 148 k-points): 20 min on 16 vCPUs (AMD EPYC).", "Together these used 26 vCPU-hours."]}}